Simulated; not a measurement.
{"formula": "CaIrF6", "space_group": "C2/m", "property": "Mössbauer parameters", "of": {"nucleus": "193Ir"}, "method": {"name": "r²SCAN+rVV10", "program": "dft", "known_error": "These runs use the DFT code's usual PAW data, as the ground state did."}, "notes": ["The hyperfine field rests on the calculated magnetic order, leaves out its orbital and dipolar parts, which can be as large, and isn't given as a value. It has hardly been tested at this nucleus, and may be several times off.", "Spin–orbit coupling is left out, which can move the gradients at and beside Ir. In our tests it moved some heavy elements' by next to nothing, and Bi's in Bi₂Se₃ by over half.", "The gradients are those of the magnetic state, whose order, uneven filling of the orbitals or slight distortion can give a site a gradient or an asymmetry that the structure's symmetry forbids.", "The gradient at Ir depends on how its open d shell is filled, which spin–orbit coupling, left out here, can change. In our tests on four salts of Fe with nearly degenerate d orbitals, the splittings were mostly 1.6 to 3 times too large.", "The remaining notes are on the crystal's structure and ground state.", "Without a U, the gap in r²SCAN+rVV10 of a compound with moments on an open d shell can be several times too narrow.", "The magnetic orders were compared without spin–orbit coupling, which is strong on Ir, and can change which is lowest.", "r²SCAN+rVV10 can choose the wrong magnetic order, or give one to a crystal that really has none."], "caution": "The crystal's structure or ground state is in some doubt; see the notes after the results.", "structure": {"cell": {"a": 5.486, "b": 7.718, "c": 5.103, "beta": 100.62}, "sites": [["Ca", "2a", 0, 0, 0], ["Ir", "2d", 0, 0.5, 0.5], ["F", "4i", 0.2197, 0, 0.6727], ["F", "8j", 0.1737, 0.3359, 0.7627]], "relaxed_in": "r²SCAN+rVV10", "starting_structure": "a calculated one from the Alexandria database"}, "values": {"sites": {"Ir": {"isomer_shift_mm_per_s": -1.58, "quadrupole_splitting_mm_per_s": -6.31, "Vzz_1e21_V_per_m2": -40.3, "asymmetry": 0.3, "Vzz_axis": "at 90° to its shortest bond (to F)", "contact_hyperfine_field_T": null}}}, "ground_state": {"method": "r²SCAN+rVV10", "program": "dft", "energy_above_hull_meV_per_atom": 23, "magnetic_order": "antiferromagnetic", "kind_of_order_is_decided_in_this_method": false}, "notes_on_the_results": {"notes": ["The parameters are for atoms at rest. Velocities are for the γ ray of 73 keV. The splitting has the sign of eQVzz, for the ground level's tabulated quadrupole moment Q of +751 mb (Stone, IAEA, INDC(NDS)-0833, 2021).", "At Ir the calculation gives a contact hyperfine field of size 37.6 T.", "By Löwdin's projections in the DFT code, Ir's d orbitals hold 6.70 electrons, and dxy + dx²−y² − (dxz + dyz)/2 − dz² is −0.42, with z along the axis of Vzz. These counts move charge from anions to cations, so they compare only between sites with like neighbours, and to about 0.03 electron. A positive imbalance makes Vzz more positive, but uneven p orbitals, which aren't counted, often outweigh it.", "The isomer shift is against Ir metal, from the density at the nucleus by a straight line that is fitted to the measured shifts of 7 sites. So few sites make the known error itself unsure, and five of them are complex ions, which we calculated in salts of our own choice.", "The remaining notes are on the crystal's structure and ground state.", "The crystal lies 23 meV per atom above another structure of this formula, one built by analogy with a form of CaRhF₆, in space group R-3.", "The magnetic order is undecided, since the lowest states are too close to rank with confidence.", "The gap depends on the order: in r²SCAN+rVV10 and on the same k-points, another state, with a net moment of 1.0 μB per formula unit, has a gap that is 0.17 eV narrower.", "We don't give the band gap with spin–orbit coupling, which is in doubt."]}, "run_times": {"this_property": ["r²SCAN+rVV10 single point with electric field gradients (16 atoms, 192 k-points, spin-polarised): 22 s on 16 vCPUs (Intel Xeon).", "r²SCAN+rVV10 single point (16 atoms, 192 k-points, spin-polarised): 57 s on 16 vCPUs (Intel Xeon).", "Together these used 21 vCPU-minutes."]}}